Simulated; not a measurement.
{"formula": "C11H11BrN2O2S", "space_group": "P-1", "property": "refractive index and optical absorption", "method": {"name": "r²SCAN+rVV10 by independent particles, moved to HSE06's gap, without excitons, local fields, phonons or spin–orbit coupling", "program": "dft", "known_error": "In our tests on three crystals of molecules or rare-gas atoms the refractive index was 6 to 9% too high, partly because their relaxed cells are denser than the measured ones."}, "notes": ["Local fields, which are strong in a molecule or a molecular ion, would lower the index most along its bonds, and can halve the birefringence, though they hardly changed a carbonate's.", "The onsets rest on HSE06's gap, which is too narrow in such crystals, and leave out excitons, which lower a real edge and so take back much of that error, or reverse it. In our two tests, that gap lay 0.3 and 0.4 eV above the measured edge of absorption.", "Coordinates of k are in the reciprocal axes of the conventional cell.", "The remaining notes are on the crystal's structure and ground state.", "In a crystal of molecules, the gap in r²SCAN+rVV10 was typically 35 to 45% narrower than by G₀W₀ in our tests."], "structure": {"cell": {"a": 7.361, "b": 7.947, "c": 10.526, "alpha": 86.7, "beta": 78.12, "gamma": 86.22}, "sites": [["C", "2i", 0.0054, 0.1699, 0.2265], ["C", "2i", 0.1363, 0.1286, 0.1192], ["C", "2i", 0.1606, 0.7164, 0.7697], ["C", "2i", 0.1899, 0.9917, 0.3225], ["C", "2i", 0.2004, 0.5884, 0.6796], ["C", "2i", 0.2229, 0.5664, 0.1931], ["C", "2i", 0.2821, 0.7366, 0.8518], ["C", "2i", 0.2798, 0.3109, 0.5171], ["C", "2i", 0.3572, 0.4809, 0.6751], ["C", "2i", 0.4431, 0.6322, 0.8451], ["C", "2i", 0.481, 0.5044, 0.7578], ["H", "2i", 0.1067, 0.655, 0.2278], ["H", "2i", 0.1066, 0.5743, 0.6147], ["H", "2i", 0.1495, 0.2706, 0.5783], ["H", "2i", 0.1596, 0.8969, 0.5064], ["H", "2i", 0.1827, 0.4369, 0.2176], ["H", "2i", 0.2535, 0.837, 0.9196], ["H", "2i", 0.252, 0.4191, 0.4536], ["H", "2i", 0.2659, 0.5843, 0.0879], ["H", "2i", 0.3503, 0.8081, 0.3973], ["H", "2i", 0.3471, 0.2068, 0.4592], ["H", "2i", 0.4619, 0.3486, 0.0917], ["O", "2i", 0.3666, 0.6035, 0.2579], ["O", "2i", 0.4071, 0.3505, 0.5949], ["N", "2i", 0.0388, 0.0932, 0.3409], ["N", "2i", 0.2517, 0.9027, 0.4187], ["S", "2i", 0.3073, 0.9865, 0.1598], ["Br", "2i", 0.1652, 0.224, 0.9497]], "relaxed_in": "r²SCAN+rVV10", "starting_structure": "a measured one from the Crystallography Open Database"}, "values": {"refractive_index_at_long_wavelengths": 1.81, "electronic_permittivity": 3.27, "refractive_index_at_589_nm": 1.87, "refractive_index_at_589_nm_by_polarisation": {"at 36° from b": 1.64, "at 5° from c": 1.93, "at 42° from a": 2.02}, "birefringence_at_long_wavelengths": 0.326, "birefringence_at_589_nm": 0.38, "abbe_number": 18, "onset_of_direct_absorption_at_1_per_μm_eV": 3.83, "onset_above_band_gap_eV": 0.03, "onset_of_direct_absorption_at_10_per_μm_eV": 3.98, "direct_absorption_at_589_nm_per_μm": 0, "efficiency_of_an_ideal_solar_cell_0.5_μm_thick_by_direct_absorption_percent": 0.2}, "ground_state": {"method": "r²SCAN+rVV10", "program": "dft", "energy_above_hull_meV_per_atom": 298, "magnetic_order": "none"}, "notes_on_the_results": {"notes": ["Every transition is moved up by 0.75 eV, which makes the least direct gap 3.80 eV, as in HSE06. That is also its band gap.", "The transition across r²SCAN+rVV10's least direct gap, at the zone-boundary point k = (0, 0, 0.5), is forbidden or nearly so: its Kane energy 2|p|²/m is under 0.01 eV. The first transition at that point whose mean Kane energy is 1 eV or more lies 0.80 eV higher.", "Some polarisation reaches 1 per μm at 3.81 eV, and at 4.07 eV all of them do, a spread of 0.25 eV. The first polarisation lies at 36° from a and the last at 18° from b, 89° apart.", "Up to 11 eV, the mean ε₂, smoothed by 0.1 eV, has 5 peaks, of which the lowest in energy and the most prominent are 2.4 at 4.1 eV, 3.2 at 4.8 eV, 2.5 at 6.3 eV and 3.4 at 10.1 eV."]}, "run_times": {"this_property": ["HSE06 single point with band energies (56 atoms, 12 k-points, bands at 7 k-points): 58 s on 32 vCPUs (Intel Xeon).", "r²SCAN+rVV10 single point with independent-particle optics (56 atoms, 32 k-points, 8-point k-mesh for the optics, 231 bands, k·p interpolation between the k-points): 41 s on 16 vCPUs (AMD EPYC).", "r²SCAN+rVV10 single point with independent-particle optics (56 atoms, 32 k-points, 1 k-point for the optics, 80 empty bands): 50 s on 16 vCPUs (Intel Xeon).", "Together these used 55 vCPU-minutes."]}}